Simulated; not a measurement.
{"formula": "Bi2Po2S", "space_group": "R-3m", "property": "electric field gradients and quadrupole couplings", "method": {"name": "r²SCAN+rVV10", "program": "dft", "known_error": "In our tests on 74 crystals, 83 quadrupole couplings of various elements lay typically 10% from the measured ones, and within 25% four times in five, though small ones can be far off."}, "notes": ["The gradients are for atoms at rest. Vzz is the tensor's principal value of largest size. A coupling is the size of eQVzz/h, for the isotope's tabulated quadrupole moment Q (Stone, IAEA, INDC(NDS)-0833, 2021, and for Bi arXiv:2503.19488). The gradients are calculated with harder PAW data than usual, which can change the gradients at elements other than Bi by about a tenth.", "Spin–orbit coupling is left out, which can move the gradients at and beside Bi and Po. In our tests it moved some heavy elements' by next to nothing, and Bi's in Bi₂Se₃ by over half.", "The remaining notes are on the crystal's structure and ground state.", "Nearly all the compounds of Po from which the hull is built are copies of like elements' compounds, so a missing competing phase is likelier than usual.", "Without spin–orbit coupling, the gap in r²SCAN+rVV10 of a compound of Pb, Bi or Po can be far wider than the real one, as it is in PbTe and Bi₂Te₃.", "With spin–orbit coupling a gap in r²SCAN+rVV10 is usually too narrow, so it needn't be nearer the real one than the gap without."], "structure": {"cell": {"a": 4.32, "c": 30.636}, "sites": [["Bi", "6c", 0, 0, 0.3886], ["Po", "6c", 0, 0, 0.2174], ["S", "3a", 0, 0, 0]], "relaxed_in": "r²SCAN+rVV10", "starting_structure": "a guess, made by putting other elements into another crystal's structure, with its cell estimated from like compounds, by learned potentials and a fit to DFT's volumes"}, "values": {"sites": {"Bi": {"Vzz_1e21_V_per_m2": -0.92, "asymmetry": 0.0, "Vzz_axis": "along c", "isotope": "209Bi", "quadrupole_coupling_size_MHz": 9.38, "highest_NQR_line_MHz": 1.56}, "Po": {"Vzz_1e21_V_per_m2": 8.17, "asymmetry": 0.0}, "S": {"Vzz_1e21_V_per_m2": -0.53, "asymmetry": 0.0, "isotope": "33S", "quadrupole_coupling_size_MHz": 0.898, "highest_NQR_line_MHz": 0.449}}}, "ground_state": {"method": "r²SCAN+rVV10", "program": "dft", "energy_above_hull_meV_per_atom": 0, "magnetic_order": "none"}, "notes_on_the_results": {"notes": ["By Löwdin's projections, Bi's p orbital along the axis of Vzz holds 0.85 electrons, and the two across it 0.85 each on average. These counts move charge from anions to cations, so they compare only between sites with like neighbours, and to about 0.03 electron. In our tests an imbalance of under 0.2 electron followed the gradient poorly.", "The remaining notes are on the crystal's structure and ground state.", "Spin–orbit coupling takes the ground state's density of states at the Fermi level from 0.00 to 0.03 per eV per atom."]}, "run_times": {"this_property": ["r²SCAN+rVV10 single point with electric field gradients (5 atoms, 338 k-points, 800 eV cutoff): 47 s on 4 vCPUs (Intel Xeon).", "r²SCAN+rVV10 single point (5 atoms, 338 k-points): 41 s on 4 vCPUs (Intel Xeon).", "Together these used 5.9 vCPU-minutes."]}}